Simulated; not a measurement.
{"title": "F₂ breaking the last Ge–Ge back bond of (*Ge)GeF₃, on Ge(100)-(2×1), with one H on each dimer atom (after 2 HF)", "sort": "cleavage of the last back bond", "process": "chemical etching, by neutral molecules or atoms in a vacuum, with no ions, light or solvent", "equation": "(*Ge)GeF₃ + F₂(g) → *GeF + GeF₄(g)", "notation": "A star marks an atom that is bound to the rest of the solid, a dot a dangling bond, and (g) one molecule or atom in the gas.", "surface": "Ge(100)-(2×1), with one H on each dimer atom. On the reacting Ge atom, F took the place of H. The surface had already been through (*Ge)₂(*GeH)GeF + HF(g) → (*Ge)₂GeF₂ + *GeH₂. Then came (*Ge)₂GeF₂ + HF(g) → (*Ge)GeF₃ + *GeH. Each earlier step gave the lowest such product that a search found, whatever its barrier.", "molecules": ["F₂, fluorine"], "series": [{"series": "A molecule breaks one of a surface atom's bonds (the proton's relay: none; the surface: Ge(100)-(2×1), with one H on each dimer atom; the site: 1; the bond: to *Ge (a back bond); the atom's end groups: F₃; the atom's bonds to the solid: 1; the earlier steps: 2 × HF)", "what_changes": "the etchant", "here": "F₂"}, {"series": "A molecule breaks one of a surface atom's bonds (the etchant: F₂; the proton's relay: none; the atom's end groups: F₃; the atom's bonds to the solid: 1; the earlier steps: 2 × HF; the kind of bond: one to the solid)", "what_changes": "the surface and its site", "here": "Ge(100)-(2×1), with one H on each dimer atom; site 1; (*Ge)GeF₃; bond to *Ge (a back bond)"}, {"series": "A molecule breaks one of a surface atom's bonds (the etchant: F₂; the proton's relay: none; the surface: Ge(100)-(2×1), with one H on each dimer atom; the site: 1; the atom's end groups at first: F; the kind of bond: one to the solid; the earlier steps' gas: HF)", "what_changes": "the number of earlier steps on that atom, and where an atom has unlike bonds the one that breaks", "here": "2, (*Ge)GeF₃, bond to *Ge (a back bond)"}, {"series": "A molecule breaks one of a surface atom's bonds (the etchant: X₂; the proton's relay: none; the surface: Ge(100)-(2×1), with one H on each dimer atom; the site: 1; the bond: to *Ge (a back bond); the atom's end groups: X₃; the atom's bonds to the solid: 1; the earlier steps: 2 × HX)", "what_changes": "the halogen X", "here": "F"}], "method": {"slab": "The slab was cut from the bulk crystal, with 7 atomic layers and an H-capped back. The lowest 2 layers and their H are held. For this record DFT relaxed all but the 32 held atoms of the slab's 84 (Ge₅₆H₂₅F₃), in a periodic cell of 11.31 by 11.31 Å at 90° (1.28 nm²) that is 25 Å high. The cell's sides and the held atoms' places were set beforehand, with our DFT code, another plane-wave PAW code.", "dft": "Plane-wave PAW DFT in VASP 6.6.1, with a cutoff of 500 eV, a 2×2 mesh of k-points shifted from Γ by 0.5 and 0.5 of a step, Gaussian smearing of 0.01 eV and a dipole correction. Each gas is one molecule in a box, at the same cutoff. The PAW datasets are VASP's F_GW_new, Ge_GW, Ge_d and H_GW, whose projectors are applied in real space on slabs. Of an element's two, the one with the d shell as valence is for its atoms in the bonds that the search named, those that leave, those bound to N, O or F before the step, and a gas's. Structures were converged on r²SCAN+rVV10's own forces, to 0.03 eV/Å unless a doubt says otherwise, by our optimiser, in which a learned potential only chooses the next point. Each energy is then a single point from a fresh start, with its total moment held at a whole number. Where a closed shell on a slab had orbitals that polarise easily, or a narrow gap, a start with opposed moments was tried too, and a triplet if that won, if the gap was narrow or, in r²SCAN+rVV10, if one atom had filled and empty levels close together. A molecule with a small gap was tried at other total moments. Other methods began from r²SCAN+rVV10's moments, and on a slab kept an open shell's total. The lowest state is given, and that search can miss a lower one. The values in HSE06-D3(BJ), rev-vdW-DF2 and RPBE are such single points on r²SCAN+rVV10's structures, and not those methods' own minima or saddles. RPBE has no dispersion term, so can put a state that dispersion binds, as it does a large adsorbed molecule, far too high. Short launches in RPBE start each run, seed its spins, and print the charges of r²SCAN+rVV10's orbitals, which they then hold still. Their energies and forces, of which VASP can warn, aren't used. HSE06's exact exchange is on VASP's coarser grid (PRECFOCK = Fast), which by an estimate puts about 1% of such cases off by 0.02 to 0.05 eV, or over 10% of a small value.", "search": "Paths were searched with the potential PET-MAD (PET-MAD-S 1.6, learned from r²SCAN without spin), with D3(BJ) added. From 1 choice of reacting atoms it relaxed 80 poses with the bonds half made, tried to climb from 16 of them to saddles, and drove the bonds from 26 other starts, and found 0 paths. A path, or another reaction altogether, may exist. Beside those counts, a second search from 40 new starts, with another learned potential, offered DFT no further path. Paths that begin after some other reaction were refused. That was so for 11 of the first search's tries, so another reaction may come first. The lowest product was also sought by a second search, from new starts. In a further try DFT led the etchant to the bond along 1 open line, which PET-MAD had helped to choose. On a line, one of the etchant's atoms was held near points 0.2 Å apart while the rest relaxed roughly, and was then let go. Saddles were sought freely from the humps of any line that ended as asked. Of 1 start, 1 gave the step's new bonds with no other change, and none took the etchant to another atom or bond. That gave no whole path that could be used.", "zero_point_terms": "They are harmonic, from the vibrations of 11 atoms at and around the reacting bonds, with all the others held. DFT's are from central differences of 0.03 Å, which soften the turning of an X–H, so that a free H₂'s or HF's reads up to about 200i cm⁻¹. "}, "known_errors": ["Where 17 saddles from the same search were set against experiments, mostly for small molecules on silicon and metals, r²SCAN+rVV10's energy from the gas was off by 0.38 eV on average (70% of their mean size), and too low in 16. Against seven measured activation energies of eliminations from silanes, halodisilanes and germanes in the gas, r²SCAN+rVV10 with zero-point terms was off by 0.18 eV on average (8%), and missed our mark on the changes between like reactions (0.28 eV off, or about 100% of their mean size). On those molecules ωB97M-V (7%) and CCSD(T) (5%) met our marks. The highest step of one atom's removal didn't predict the measured activation energies of eight whole etches of Si and SiO₂, and missed our mark. Three of those, all by halogens or their atoms, had a stage for which no path to a stable product was found, and the other five were off by 0.8 eV on average (about 80%). These checks, and any counts of repeated searches, are from calculations in our DFT code, another code. The quickest 26 of 28 steps that were searched afresh in both codes had the same sort of outcome, though in one a search found only a part of the path. Their r²SCAN+rVV10 barriers and other energies differed by a mean 0.018 eV (under 2%), and by at most 0.05 eV but for two reaction energies (0.13 and 0.28 eV), whose searches probably found different products. The other 2 weren't compared.", "In a random 44 steps with a whole barrier, a harder search from another seed moved that by a mean 0.04 eV (3%), and lowered no highest saddle by over 0.05 eV, but in two it found only a barrier 0.3 or 0.5 eV (5 or 48%) higher. Of eight with a partial or stray path, it lowered one by 1.05 eV (75% of those barriers' mean). Of 11 with no barrier, it gave a saddle in one. ", "Energies are electronic ones, extrapolated to no smearing, with no zero-point, thermal or entropy terms and no spin–orbit coupling. They hold for this slab and coverage, and the slab's size wasn't varied for this case.", "A surface that earlier steps prepared may not be in its lowest form. ", "The earlier steps leave the group in a pit, where its neighbours' new atoms can press on it, and its leaving relieves that strain. "], "doubts": ["In this step both of the molecule's halves form new bonds. A step in which one atom is taken and the rest escapes as a radical wasn't searched, and may be easier."], "reacting_bonds": {"mechanism_searched": "The reacting Ge atom gains F, and the Ge atom from which it parts gains F.", "where_the_product's_search_began": "directly", "bonds_to_form": ["Ge49–F85", "Ge41–F86"], "bonds_to_break": ["F85–F86", "Ge49–Ge41"]}, "outcome": "No path for this step was found, so the barrier is unknown. The search ended thus: “The search with the potential found no path.” The product is the lowest that a separate search with the potential found, relaxed by DFT. One line along which DFT led the etchant did end with the step's bonds made and parted, though it gave no saddle that leads there. In r²SCAN+rVV10 its rough points rose by up to 0.33 eV, and its top lay at +0.23 eV from the reactants apart. So from that line's start the barrier is probably no higher than that rise.", "values": [{"quantity": "barrier", "definition": "No path was found.", "eV": null}, {"quantity": "reaction energy", "definition": "The energy of the products apart less that of the reactants apart. It's negative where the step releases energy.", "eV": {"r²SCAN+rVV10": -5.51, "HSE06-D3(BJ)": -5.42, "rev-vdW-DF2": -5.19, "RPBE": -5.67}, "agreement": "The slab's 3 methods with dispersion agree on the sign, and span 0.32 eV, or 6% of r²SCAN+rVV10's value. RPBE, without dispersion, has the same sign as r²SCAN+rVV10.", "zero_point_term_to_add_eV": {"r²SCAN+rVV10": 0.04}}], "states": {"about": "All of these are r²SCAN+rVV10's, unless a key names another method. An atom's number is its place in the cell, and a bonded neighbour is any atom within about 1.3 times the sum of the covalent radii, which at a saddle can be a mere contact. Stiff vibrations are the harmonic ones above 1300 cm⁻¹, of the atoms around the reacting bonds alone. A slab's gap and edges are those of the whole thin slab at its k-points, surface states and underside included, so they aren't the material's own. Those points omit Γ, so they can overstate even the slab's gap, and serve only to compare states. Where a molecule has no bound empty level, its LUMO is a state of its box. The dipole is the whole cell's, and is positive where its positive end is on top. Bader's charges are left out where their basins were doubtful, and on a slab with covalent bonds between like atoms, where their signs can mislead. Hirshfeld's are on another scale, and are usually several times smaller. ", "in_order": [{"state": "the surface before the step", "is": "a minimum", "lengths_Å": {"Ge49–Ge41": 2.44}, "stiff_vibrations_per_cm": [2105], "bonded_neighbours_Å": {"Ge41": "Ge49 2.44, Ge56 2.45, Ge36 2.47, Ge33 2.47", "Ge49": "F81 1.73, F80 1.75, F83 1.75, Ge41 2.44"}, "hirshfeld_charges_e": {"Ge41": 0.02, "Ge49": 0.47}, "gap_eV": {"r²SCAN+rVV10": 1.48, "HSE06-D3(BJ)": 1.85}, "band_edges_from_the_vacuum_eV": {"r²SCAN+rVV10": {"highest_filled": -5.47, "lowest_empty": -3.99}, "HSE06-D3(BJ)": {"highest_filled": -5.68, "lowest_empty": -3.82}}, "dipole_e_Å": -0.4}, {"state": "the arriving gas", "is": "a molecule of F₂", "lengths_Å": {"F85–F86": 1.4}, "bonded_neighbours_Å": {"F85": "F86 1.40", "F86": "F85 1.40"}, "hirshfeld_charges_e": {"F85": 0.0, "F86": 0.0}, "homo_lumo_gap_eV": {"r²SCAN+rVV10": 4.66, "HSE06-D3(BJ)": 7.13}}, {"state": "the surface after the step", "is": "a minimum", "lengths_Å": {"Ge41–F86": 1.78}, "stiff_vibrations_per_cm": [2096], "bonded_neighbours_Å": {"Ge41": "F86 1.78, Ge56 2.43, Ge36 2.46, Ge33 2.47", "F86": "Ge41 1.78"}, "hirshfeld_charges_e": {"Ge41": 0.17, "F86": -0.23}, "gap_eV": {"r²SCAN+rVV10": 1.52, "HSE06-D3(BJ)": 1.89}, "band_edges_from_the_vacuum_eV": {"r²SCAN+rVV10": {"highest_filled": -5.1, "lowest_empty": -3.57}, "HSE06-D3(BJ)": {"highest_filled": -5.29, "lowest_empty": -3.4}}, "dipole_e_Å": -0.11}, {"state": "the leaving gas", "is": "a molecule of GeF₄", "lengths_Å": {"Ge49–F85": 1.69}, "bonded_neighbours_Å": {"Ge49": "F80 1.69, F85 1.69, F81 1.69, F83 1.69", "F85": "Ge49 1.69"}, "hirshfeld_charges_e": {"Ge49": 0.79, "F85": -0.2}, "homo_lumo_gap_eV": {"r²SCAN+rVV10": 8.15, "HSE06-D3(BJ)": 9.75}}]}, "structures": {"about": "Positions in Å of the reacting groups and the atoms that hold them, with the vacuum along +z. The minima and saddles are r²SCAN+rVV10's. The slab is periodic in its plane, so two bonded atoms may be printed a cell apart.", "the surface before the step": "Ge33 2.74 5.67 12.67; Ge36 5.76 2.90 12.56; Ge41 4.13 4.11 13.98; Ge49 4.54 5.56 15.89; Ge56 3.28 2.22 15.28; F80 2.98 5.55 16.68; F81 5.61 5.15 17.19; F83 4.72 7.30 15.78", "the surface after the step": "Ge33 2.78 5.67 12.69; Ge36 5.72 2.88 12.54; Ge41 4.12 4.06 14.00; Ge56 3.28 2.18 15.30; F86 4.87 4.94 15.36"}, "run_times": ["r²SCAN+rVV10 relaxation in VASP, with the learned potential PET-MAD choosing the steps, 2 runs (80 atoms): 592 to 1,273 s each on 16 vCPUs (AMD EPYC).", "r²SCAN+rVV10 single point in VASP, after a rough start in RPBE, 13 runs (80 to 86 atoms): 230 to 3,574 s each on 32 vCPUs (AMD EPYC, Intel Xeon).", "search for the lowest product with the learned potential PET-MAD and D3(BJ), 4 runs (82 to 86 atoms): 165 to 267 s each on 16 vCPUs (AMD EPYC, Intel Xeon).", "r²SCAN+rVV10 relaxation of a molecule in VASP, with the learned potential PET-MAD choosing the steps, 4 runs (2 to 5 atoms): 99 to 123 s each on 8 vCPUs (AMD EPYC, Intel Xeon).", "r²SCAN+rVV10 single point of a molecule in VASP, after a rough start in RPBE, 4 runs (2 to 5 atoms): 93 to 98 s each on 8 vCPUs (AMD EPYC, Intel Xeon).", "r²SCAN+rVV10 relaxation in VASP, with the learned potential PET-MAD choosing the steps, 11 runs (81 to 86 atoms): 317 to 2,797 s each on 32 vCPUs (AMD EPYC, Intel Xeon).", "relaxations with the learned potential PET-MAD and D3(BJ) (84 atoms): 164 s on 8 vCPUs (AMD EPYC).", "search for the step's paths with the learned potential PET-MAD and D3(BJ), 2 runs (86 atoms): 1,924 to 5,918 s each on 16 vCPUs (AMD EPYC, Intel Xeon).", "starts for a second search with the learned potential PET-MAD and D3(BJ), 2 runs (86 atoms): 208 to 430 s each on 8 vCPUs (AMD EPYC).", "searches for saddles and their ends with a learned potential, and not DFT, 2 runs (86 atoms): 145 to 252 s each on one shared H100.", "first guesses at the step's saddles with the learned potential PET-MAD and D3(BJ) (86 atoms): 224 s on 16 vCPUs (AMD EPYC).", "relaxations with a learned potential, and not DFT (81 atoms): 13 s on one shared H100.", "checks of the proposed structures with the learned potential PET-MAD and D3(BJ) (86 atoms): 30 s on 8 vCPUs (AMD EPYC).", "rev-vdW-DF2 single point of a molecule in VASP, after a rough start in RPBE, 2 runs (2 to 5 atoms): 37 to 82 s each on 8 vCPUs (AMD EPYC, Intel Xeon).", "RPBE single point of a molecule in VASP, after a rough start in RPBE, 2 runs (2 to 5 atoms): 24 to 48 s each on 8 vCPUs (AMD EPYC, Intel Xeon).", "HSE06-D3(BJ) single point of a molecule in VASP, after a rough start in RPBE, 2 runs (2 to 5 atoms): 30 to 34 s each on 8 vCPUs (AMD EPYC, Intel Xeon).", "rev-vdW-DF2 single point in VASP, after a rough start in RPBE, 5 runs (81 to 86 atoms): 260 to 3,125 s each on 16 vCPUs (AMD EPYC, Intel Xeon).", "RPBE single point in VASP, after a rough start in RPBE, 5 runs (81 to 86 atoms): 162 to 1,693 s each on 16 vCPUs (AMD EPYC, Intel Xeon).", "HSE06-D3(BJ) single point in VASP, after a rough start in RPBE, 5 runs (81 to 86 atoms): 665 to 3,003 s each on 32 vCPUs (AMD EPYC, Intel Xeon).", "r²SCAN+rVV10 force constants by finite differences in VASP, 5 runs (81 to 86 atoms): 2,429 to 5,690 s each on 32 vCPUs (AMD EPYC, Intel Xeon).", "r²SCAN+rVV10 force constants by finite differences in VASP, 2 runs (2 to 5 atoms): 323 to 847 s each on 8 vCPUs (AMD EPYC, Intel Xeon).", "r²SCAN+rVV10 search for saddles and their ends in VASP, with the learned potential PET-MAD choosing the steps (86 atoms): 87,217 s on 32 vCPUs (AMD EPYC).", "search for open lines to the bond with the learned potential PET-MAD and D3(BJ) (86 atoms): 504 s on 16 vCPUs (AMD EPYC).", "r²SCAN+rVV10 search for a direct attack in VASP, with the learned potential PET-MAD choosing the steps (86 atoms): 14,451 s on 32 vCPUs (Intel Xeon)."]}